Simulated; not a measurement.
{"formula": "LiSr3BiO6", "space_group": "C2/c", "property": "refractive index and optical absorption", "method": {"name": "r²SCAN by independent particles, moved to HSE06's gap, without excitons, local fields, phonons or spin–orbit coupling", "program": "dft", "known_error": "In our tests on 54 crystals with direct gaps over 1.2 eV, it missed the refractive index measured below the gap by 3% on average, while Abbe numbers were about a quarter too high, and absorption near the edge was often only half the measured."}, "notes": ["If p, d or f levels of Bi form a band edge, spin–orbit coupling mixes them, which can brighten a weak or forbidden transition, though not one that parity forbids.", "The onsets share the error of HSE06's gap. In our tests on 150 semiconductors to which it gave 1 to 4 eV, HSE06 missed the measured gap by 0.3 eV on average, and was up to about 1 eV too narrow in ionic ones.", "The remaining notes are on the crystal's structure and ground state.", "The gap in r²SCAN is typically 20 to 30% too narrow, by our tests."], "structure": {"cell": {"a": 9.538, "b": 9.969, "c": 6.882, "beta": 93.45}, "sites": [["Li", "4e", 0, 0.7302, 0.25], ["Sr", "4e", 0, 0.0993, 0.25], ["Sr", "8f", 0.1768, 0.4245, 0.3969], ["Bi", "4c", 0.25, 0.25, 0], ["O", "8f", 0.0623, 0.3537, 0.0424], ["O", "8f", 0.1337, 0.0768, 0.9252], ["O", "8f", 0.2326, 0.3118, 0.7083]], "relaxed_in": "r²SCAN", "starting_structure": "a calculated one from the Materials Project"}, "values": {"refractive_index_at_long_wavelengths": 1.9, "electronic_permittivity": 3.6, "refractive_index_at_589_nm": 1.94, "refractive_index_at_589_nm_by_polarisation": {"at 39° from c": 1.94, "at 43° from a": 1.94, "along b": 1.95}, "birefringence_at_long_wavelengths": 0.01, "birefringence_at_589_nm": 0.012, "abbe_number": 28, "onset_of_direct_absorption_at_1_per_μm_eV": 4.1, "onset_above_band_gap_eV": 0.42, "onset_of_direct_absorption_at_10_per_μm_eV": 4.49, "direct_absorption_at_589_nm_per_μm": 0, "efficiency_of_an_ideal_solar_cell_0.5_μm_thick_by_direct_absorption_percent": 0.0}, "ground_state": {"method": "r²SCAN", "program": "dft", "energy_above_hull_meV_per_atom": 0, "magnetic_order": "none"}, "notes_on_the_results": {"notes": ["Every transition is moved up by 0.99 eV, which makes the least direct gap 3.93 eV, as in HSE06. The band gap in HSE06 is 3.68 eV, and without phonons nothing is absorbed between the two.", "The transition across r²SCAN's least direct gap, at Γ, is forbidden or nearly so: its Kane energy 2|p|²/m is under 0.01 eV. The first transition at that point whose mean Kane energy is 1 eV or more lies 0.18 eV higher.", "The polarisations' onsets lie close together: their spread, from where one reaches 1 per μm to where all do, is 0.03 eV.", "Up to 11 eV, the mean ε₂, smoothed by 0.1 eV, has peaks of 2.5 at 5.0 eV, 7.6 at 8.0 eV and 5.4 at 8.6 eV.", "The remaining notes are on the crystal's structure and ground state.", "The crystal's relaxation began in space group Cc with 22 atoms in the primitive cell, and ended within 0.03 Å of the higher symmetry of space group C2/c."]}, "run_times": {"this_property": ["HSE06 single point (22 atoms, 32 k-points): 57 s on 16 vCPUs (Intel Xeon).", "r²SCAN single point with independent-particle optics (22 atoms, 48 k-points, 12-point k-mesh for the optics, 183 bands, k·p interpolation between the k-points): 2.6 min on 4 vCPUs (Intel Xeon).", "r²SCAN single point with independent-particle optics (22 atoms, 48 k-points, 1 k-point for the optics, 66 empty bands): 75 s on 4 vCPUs (Intel Xeon).", "Together these used 31 vCPU-minutes."]}}